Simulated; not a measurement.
{"material": "amorphous As₅₀Sn₁₅Te₃₅", "nominal_atomic_percent": {"As": 50.0, "Sn": 15.0, "Te": 35.0}, "how_its_cells_were_made": "A learned potential (a NEP) cooled 6 melts of about 100 atoms (starting temperature 1200 K) at 0.7 K/ps, under 0.3 GPa, and another, PET-MAD, annealed them. VASP, in r²SCAN+rVV10 without spin, then relaxed each glass's atoms and volume at 0 K. The melts were cooled under a load, which was chosen to bring six trial glasses near their measured densities. So fast a quench leaves more disorder than a real glass has, and the composition may really crystallise or unmix.", "cell": "Number 5 of 6. One cell's values scatter about the glass's.", "atoms_in_the_cell": {"As": 50, "Sn": 15, "Te": 35}, "structure": {"method": "A learned potential's quench, last relaxed in r²SCAN+rVV10 by our DFT code.", "cubic_cell_side_angstrom": 14.327, "positions_angstrom": {"As": [[9.69, 6.72, 8.09], [0.78, 2.85, 12.76], [3.62, 5.08, 12.26], [11.1, 5.64, 4.76], [14.14, 7.92, 14.32], [7.02, 11.69, 0.17], [1.25, 0.73, 6.81], [11.2, 9.53, 9.75], [3.63, 0.39, 7.4], [0.86, 9.76, 2.58], [13.92, 2.75, 2.29], [9.35, 11.17, 13.72], [12.63, 8.74, 12.54], [11.87, 6.3, 6.98], [5.79, 14.11, 1.68], [1.45, 9.8, 0.13], [2.97, 2.76, 11.52], [9.2, 3.14, 10.23], [4.58, 9.25, 12.23], [10.72, 12.91, 0.57], [11.94, 0.91, 12.04], [9.38, 9.66, 1.37], [14.21, 7.27, 9.3], [12.9, 9.06, 1.81], [5.62, 11.45, 12.41], [4.22, 6.66, 9.18], [6.41, 7.56, 11.93], [1.51, 2.28, 0.78], [1.5, 8.02, 11.02], [9.27, 3.31, 6.75], [8.45, 5.98, 4.39], [8.22, 12.77, 3.15], [8.05, 5.5, 6.78], [12.73, 11.94, 13.81], [11.82, 12.15, 2.73], [9.98, 11.32, 4.07], [9.81, 0.81, 10.75], [12.39, 0.97, 1.58], [6.59, 7.3, 9.49], [10.96, 3.62, 8.56], [1.25, 5.3, 13.09], [10.82, 3.22, 4.81], [11.65, 0.02, 3.79], [9.29, 0.64, 3.43], [13.56, 9.69, 9.03], [0.07, 10.03, 11.34], [12.83, 12.95, 11.55], [1.89, 4.73, 1.11], [11.73, 1.31, 8.15], [6.95, 9.46, 1.22]], "Sn": [[9.64, 9.36, 7.35], [2.91, 12.53, 9.0], [5.61, 0.74, 10.67], [7.75, 11.31, 10.55], [0.31, 11.41, 5.39], [3.23, 12.67, 13.45], [13.09, 6.86, 3.35], [3.94, 13.33, 4.98], [1.9, 7.77, 6.23], [7.21, 6.29, 0.74], [8.56, 0.45, 6.19], [4.03, 3.22, 7.43], [6.19, 9.44, 3.9], [10.4, 2.74, 0.04], [6.99, 3.49, 13.06]], "Te": [[10.54, 12.24, 6.43], [9.6, 4.77, 12.28], [6.83, 12.5, 5.4], [1.83, 3.96, 9.4], [4.53, 0.87, 13.96], [6.35, 2.58, 5.34], [9.05, 8.54, 4.43], [0.03, 13.7, 0.66], [8.01, 0.64, 12.67], [1.79, 13.93, 11.3], [12.61, 4.69, 1.06], [4.42, 4.7, 0.4], [10.05, 7.15, 0.84], [4.5, 6.34, 6.61], [1.05, 14.1, 4.35], [0.52, 5.13, 6.42], [6.77, 9.71, 8.32], [8.68, 8.77, 11.9], [13.01, 2.43, 6.12], [3.77, 8.58, 0.33], [7.96, 3.48, 1.51], [4.18, 12.15, 2.22], [0.14, 12.85, 7.95], [5.88, 6.52, 3.39], [6.23, 3.34, 9.34], [1.73, 7.3, 3.26], [12.74, 8.58, 5.83], [4.59, 1.54, 3.53], [3.01, 9.03, 9.13], [12.44, 6.54, 11.05], [7.17, 13.61, 8.75], [13.42, 2.02, 10.11], [3.09, 10.6, 5.75], [10.75, 12.08, 10.0], [2.26, 3.5, 5.05]]}}, "density": {"method": "The volume that VASP's r²SCAN+rVV10 gave after the learned potential's quench.", "known_error": "It was about 4% under the measured density in 32 chalcogenide glasses and films.", "g_per_cm3": 5.64}, "thermal_conductivity": {"method": "Calculated by the harmonic theory of Allen and Feldman, in r²SCAN+rVV10 without spin, by our plane-wave PAW DFT code. That relaxed the cell's atoms again at its volume, to 0.003 eV/Å, and found its force constants by perturbation theory, at 300 eV and Γ. They were interpolated to 4×4×4 wavevectors. The long-ranged forces of the Born charges are left out in this cell, where the filled and empty levels at that k-point, which may be a defect's, lie within 0.5 eV, and the levels there are smeared by 0.05 eV. A mode's diffusivity sums its couplings to the others by the heat flux, and we gave that sum's delta function a Gaussian's standard deviation of 0.34 meV, which is four spacings of the lower half of the modes. The modes have Bose–Einstein statistics, and the structure is frozen at every temperature. Anharmonicity, the long free paths of sound waves, any electrons' heat and a film's interfaces are left out.", "known_error": "It usually reads low, and it failed its check on changes. For about 35 chalcogenide glasses and films at room temperature, it gave a median of about 0.75 of the measured value, and 0.6 to 1.15 for eight in ten. Most bulk selenides read about 0.7, as did Ge₂Sb₂Te₅, the best-measured film, while one laboratory's films and two Te-rich glasses mostly read high. It followed the changes among bulk Ge–Ga–Se glasses, but among like tellurides it did worse than assuming none. Other temperatures are unchecked, and many such glasses soften or crystallise below 600 K.", "cautions": ["Some of these results are doubtful; see the notes after them."], "at_300_k_w_per_m_k": 0.162, "along_x_y_and_z_at_300_k_w_per_m_k": [0.159, 0.161, 0.168], "by_temperature_w_per_m_k": {"100 K": 0.152, "150 K": 0.158, "200 K": 0.161, "250 K": 0.162, "300 K": 0.162, "400 K": 0.163, "500 K": 0.163, "600 K": 0.164}, "notes_on_the_results": {"cautions": ["In this cell, some interpolated modes away from Γ are imaginary, and are left out."]}}, "run_times": ["r²SCAN+rVV10 relaxation, perturbation theory and Allen–Feldman sums in our DFT code (100 atoms): 959 s on 16 vCPUs (AMD EPYC)."]}